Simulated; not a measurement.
{"material": "amorphous SiO₂", "defect": "Mo in place of Si", "method": "These results are calculated by density functional theory, in the hybrid HSE06 unless a key names another functional. The film is modelled by 6 periodic cells, with no surface, which were chosen from 12 for a low energy, a wide gap and few dangling bonds. First the learned potential PET-MAD-S 1.6 quenched them from the melt at about 80 K/ps, with springs to keep hot anions from pairing. r²SCAN then aged each by keeping whichever of over 100 local disturbances lowered it, and r²SCAN+rVV10 relaxed it to zero stress. Plain r²SCAN then relaxed its atoms once more. Each site is a random Si atom of a cell. The film only relaxes about the defect, and isn't melted or annealed with it, so an impurity that was there during growth may be bonded otherwise. Our plane-wave PAW DFT code relaxed each charge at fixed volume and spin, first in r²SCAN (500 eV) from distorted starts and from the neighbouring charges' structures, and then in HSE06 (450 eV) from the best of those, at the k-point (¼, ¼, ¼), with Γ too for the band edges. Spin–orbit coupling and zero-point motion are left out. Charged cells have Kumagai and Oba's correction, and vertical levels that of Gake et al., both in our own code, with the film's dielectric constants from perturbation theory in r²SCAN, at Γ in one to three of its cells.", "known_error": "In our tests, mostly on vacancies, H and main-group guests in oxides and nitrides, a site's thermodynamic level in HSE06 moved by 0.05 eV in VASP at the same structures (root mean square), by 0.2 in a cell four times as large, and by 0.2 with 60% more starts, which moved a mean of six sites by 0.1. Most hardly moved, and a few by 1 eV or more. Those starts moved HSE06's vertical levels by 0.4 eV, and formation energies in both HSE06 and r²SCAN by 0.2, apart from two sites in Si₃N₄. Where we compared them, HSE06's gaps of such cells lay from about 1.5 eV under measured ones (SiO₂ and AlN) to about 1 over (Nb₂O₅), so whether a level near an edge is in a real film's gap isn't settled.", "check_against_measurements": "In HSE06, eleven vertical levels in amorphous oxides were 0.9 eV from measured absorption, photoemission and detrapping energies (root mean square), which misses our bar of 0.6, though an absorption also has the attraction that these leave out. The error in a change was 1.2 eV, against 2.1 for predicting none. HSE06's thermodynamic levels in two silicate glasses failed against redox potentials in melts: under 80% of pairs were in order, and changes were worse than predicting none. A melt compensates each charge and these cells don't, and the errors follow the defect's charge, by about 1 eV for each unit.", "warnings": ["Some of these results are doubtful; see the notes after them."], "definitions": "A level is the Fermi level at which two relaxed charges are equal in energy, whatever barrier lies between them. A vertical level keeps the atoms of its first charge, and has no attraction between electron and hole. Each method's edges are its own highest filled and lowest empty levels of the same cell with nothing added. They can be tail states, and they and the film's own traps can lie on the miscoordinated atoms that a fast quench leaves. U is the level at which a charge gains an electron less that at which it loses one. It is given only at sites where every carrier is on or beside the defect, and the spin on the Mo changes in both steps with no bond between anions made or broken, so its mean needn't be the difference of the mean levels. A carrier counts as spread if under about half of it lies in a sphere of 15 atoms' volume. So small a cell can't hold a shallow, hydrogen-like state. A state with no unpaired electron is spin-restricted. Each method has its own state of each charge, which is the lowest that it found, except that one with a spread carrier has to be 0.7 eV lower to count, and one with a carrier trapped elsewhere 0.5 eV. Charges that weren't tried can be lower, as the film itself can trap further carriers. A bond is any contact within 0.45 Å of the covalent radii's sum that no third atom bridges at over 80°. Formation energies have the Fermi level at the method's own valence edge, and exchange atoms with bcc Mo and Si. They leave out what the glass itself gained, where undoing the defect shows a gain. If the Mo held all the change, its formal valence would be the charge plus 4. An atom's spin or share is that in its Voronoi cell.", "charges_tried": ["+2", "+1", "0", "−1"], "site": "1 of 6", "place_angstrom": [3.75, 9.9, 7.46], "bonds_of_the_Si_that_was_there_in_r2scan": "O at 1.59, O at 1.60, O at 1.61, O at 1.63 Å", "the_host_cells_atoms_by_number_of_bonds_in_r2scan": {"O": {"2": 72}, "Si": {"4": 36}}, "structure_before_relaxing_made_from_the_r2scan_host": {"lattice_angstrom": [[11.376, -0.183, 0.083], [-0.183, 11.779, 0.377], [0.083, 0.377, 11.96]], "positions_angstrom": {"O1": [1.97, 9.82, 11.91], "O2": [2.3, 9.64, 4.19], "O3": [10.48, 2.21, 10.49], "O4": [1.3, 4.61, 3.98], "O5": [5.87, 3.27, 6.01], "O6": [4.55, 8.43, 3.78], "O7": [4.61, 11.02, 4.01], "O8": [11.03, 9.3, 10.87], "O9": [1.16, 7.24, 3.78], "O10": [1.61, 10.75, 9.49], "O11": [3.93, 6.27, 11.7], "O12": [4.97, 10.13, 6.44], "O13": [10.45, 5.49, 7.13], "O14": [9.49, 6.19, 12.12], "O15": [6.29, 6.56, 4.25], "O16": [8.74, 8.62, 4.32], "O17": [3.85, 6.69, 9.14], "O18": [0.23, 9.35, 2.57], "O19": [5.28, 1.68, 1.22], "O20": [6.49, 10.69, 10.13], "O21": [9.2, 9.83, 6.56], "O22": [8.81, 4.47, 2.39], "O23": [4.32, 10.02, 8.95], "O24": [0.41, 2.1, 4.07], "O25": [6.4, 5.69, 6.76], "O26": [2.71, 11.08, 7.15], "O27": [5.01, 6.68, 1.91], "O28": [6.47, 3.86, 8.61], "O29": [10.86, 10.85, 0.69], "O30": [0.01, 9.15, 5.22], "O31": [6.12, 5.9, 10.27], "O32": [1.33, 6.48, 8.06], "O33": [1.57, 1.25, 7.79], "O34": [4.58, 4.18, 1.63], "O35": [8.68, 10.7, 11.4], "O36": [2.53, 0.57, 12.23], "O37": [7.26, 2.81, 3.79], "O38": [0.4, 1.68, 1.44], "O39": [8.39, 0.94, 9.36], "O40": [8.34, 3.88, 6.79], "O41": [9.13, 7.06, 2.36], "O42": [0.98, 3.34, 6.29], "O43": [11.14, 4.56, 11.08], "O44": [3.51, 9.99, 1.9], "O45": [5.22, 8.38, 10.73], "O46": [10.27, 3.97, 5.01], "O47": [10.62, 11.44, 3.35], "O48": [2.98, 8.46, 7.41], "O49": [6.85, 8.41, 2.46], "O50": [8.49, 4.7, 10.19], "O51": [8.59, 6.02, 5.35], "O52": [1.84, 8.19, 9.87], "O53": [10.85, 8.11, 7.69], "O54": [10.34, 6.46, 9.56], "O55": [6.0, 0.86, 5.24], "O56": [10.48, 1.89, 7.87], "O57": [2.49, 5.82, 1.98], "O58": [6.36, 3.37, 11.1], "O59": [7.77, 2.43, 1.17], "O60": [2.82, 2.29, 1.79], "O61": [9.56, 1.97, 2.91], "O62": [0.11, 10.85, 7.28], "O63": [9.08, 9.69, 2.03], "O64": [10.58, 11.65, 9.97], "O65": [0.95, 3.55, 8.92], "O66": [7.04, 0.82, 11.59], "O67": [11.23, 5.51, 2.11], "O68": [4.67, 2.54, 3.69], "O69": [4.29, 10.86, 11.42], "O70": [7.08, 10.49, 5.05], "O71": [1.66, 2.88, 11.32], "O72": [7.17, 8.11, 6.27], "Si73": [8.43, 8.43, 2.76], "Si74": [10.99, 1.27, 2.9], "Si75": [2.52, 7.44, 8.6], "Si76": [9.83, 5.47, 10.72], "Si77": [10.29, 10.69, 11.25], "Si78": [1.83, 1.63, 0.7], "Si79": [5.08, 9.95, 10.34], "Si80": [6.75, 4.14, 7.05], "Si81": [5.96, 2.37, 4.67], "Si82": [9.43, 4.84, 6.08], "Si83": [3.73, 9.78, 3.46], "Si84": [5.6, 11.08, 5.29], "Si85": [8.33, 2.94, 2.59], "Si86": [7.11, 6.62, 5.65], "Si87": [11.09, 6.58, 8.14], "Si88": [2.96, 10.51, 0.49], "Si89": [1.41, 11.43, 8.04], "Si90": [4.35, 2.66, 2.11], "Si91": [10.75, 9.39, 6.72], "Si92": [0.4, 3.38, 10.44], "Si93": [4.8, 6.82, 10.46], "Si94": [0.4, 3.55, 4.8], "Si95": [1.25, 9.54, 10.5], "Si96": [0.92, 8.83, 3.95], "Si97": [9.98, 1.26, 9.28], "Si98": [6.57, 1.88, 0.26], "Si99": [9.66, 5.68, 1.75], "Si100": [1.19, 5.85, 2.94], "Si101": [0.66, 2.57, 7.66], "Si102": [8.03, 9.31, 5.59], "Si103": [5.67, 7.51, 3.1], "Si104": [7.53, 11.69, 10.82], "Si105": [10.56, 10.31, 2.19], "Si106": [3.94, 5.63, 1.33], "Si107": [6.88, 4.48, 10.05], "Mo108": [3.75, 9.9, 7.46]}}, "gap_in_hse06_ev": 7.56, "gap_in_r2scan_ev": 6.42, "levels": [{"charges": "+2/+1", "above_valence_edge_in_hse06_ev": 1.96, "below_conduction_edge_in_hse06_ev": 5.61, "above_valence_edge_in_r2scan_ev": 1.27}, {"charges": "+1/0", "above_valence_edge_in_hse06_ev": 3.46, "below_conduction_edge_in_hse06_ev": 4.1, "above_valence_edge_in_r2scan_ev": 2.72}, {"charges": "0/−1", "above_valence_edge_in_hse06_ev": 5.72, "below_conduction_edge_in_hse06_ev": 1.84, "above_valence_edge_in_r2scan_ev": 4.9}], "vertical_levels": [{"from_charge": "+2", "to_charge": "+1", "above_valence_edge_in_hse06_ev": 4.06, "below_conduction_edge_in_hse06_ev": 3.5}, {"from_charge": "+1", "to_charge": "+2", "above_valence_edge_in_hse06_ev": 0.14, "below_conduction_edge_in_hse06_ev": 7.42}, {"from_charge": "+1", "to_charge": "0", "above_valence_edge_in_hse06_ev": 4.86, "below_conduction_edge_in_hse06_ev": 2.7}, {"from_charge": "0", "to_charge": "+1", "above_valence_edge_in_hse06_ev": 2.07, "below_conduction_edge_in_hse06_ev": 5.49}, {"from_charge": "0", "to_charge": "−1", "above_valence_edge_in_hse06_ev": 7.46, "below_conduction_edge_in_hse06_ev": 0.11}, {"from_charge": "−1", "to_charge": "0", "above_valence_edge_in_hse06_ev": 4.22, "below_conduction_edge_in_hse06_ev": 3.34}], "u_by_charge_in_hse06_ev": {"+1": 1.51, "0": 2.26}, "states_in_hse06": [{"charge": "+2", "unpaired_electrons": 0, "lowest_of_the_charges_tried_at_fermi_levels": "below 1.96 eV", "formation_energy_in_r2scan_ev": 1.08, "correction_included_in_hse06_ev": 1.81, "bonds_of_the_added_Mo": "O at 1.65, O at 1.77, O at 1.78, O at 1.82 Å", "other_minima": [{"uncorrected_energy_over_this_in_hse06_ev": 0.28, "unpaired_electrons": 0}], "unpaired_electrons_tried_in_either_method": [0], "starts": {"HSE06": 2, "r²SCAN": 7}, "largest_force_ev_per_angstrom": 0.035, "relaxed_positions_of_atoms_that_moved_over_0.15_angstrom": {"O2": [2.49, 9.48, 4.37], "O6": [4.79, 8.47, 3.75], "O10": [1.6, 10.6, 9.54], "O12": [5.14, 10.23, 6.39], "O13": [10.4, 5.38, 7.24], "O15": [6.43, 6.5, 4.13], "O16": [8.88, 8.71, 4.24], "O18": [0.47, 9.46, 2.63], "O22": [8.96, 4.41, 2.41], "O23": [4.3, 10.36, 9.05], "O26": [2.68, 11.25, 6.94], "O33": [1.43, 1.18, 8.0], "O35": [8.77, 10.83, 11.39], "O41": [9.28, 6.97, 2.45], "O45": [5.11, 8.41, 10.6], "O48": [2.84, 8.45, 7.54], "O49": [7.02, 8.38, 2.35], "O52": [1.82, 8.07, 10.0], "O57": [2.59, 5.89, 2.09], "O62": [0.02, 10.77, 7.42], "O63": [9.33, 9.54, 1.88], "O64": [10.68, 11.61, 9.86], "O70": [7.2, 10.57, 4.95], "O72": [7.16, 8.16, 6.08], "Si73": [8.6, 8.37, 2.69], "Si75": [2.43, 7.31, 8.71], "Si84": [5.76, 11.2, 5.16], "Si89": [0.62, 11.52, 8.66], "Si95": [1.27, 9.42, 10.62], "Si103": [5.83, 7.5, 3.01], "Si105": [10.72, 10.3, 2.19], "Mo108": [3.7, 10.04, 7.42]}}, {"charge": "+1", "unpaired_electrons": 1, "carriers": "on or beside the defect", "lowest_of_the_charges_tried_at_fermi_levels": "above 1.96 eV and below 3.46 eV", "formation_energy_in_r2scan_ev": 2.35, "correction_included_in_hse06_ev": 0.57, "bonds_of_the_added_Mo": "O at 1.78, O at 1.80, O at 1.80, O at 1.83 Å", "atoms_with_most_spin": [{"atom": "Mo108", "spin": 0.74}], "unpaired_electrons_tried_in_either_method": [1], "starts": {"HSE06": 1, "r²SCAN": 10}, "largest_force_ev_per_angstrom": 0.019, "relaxed_positions_of_atoms_that_moved_over_0.15_angstrom": {"O10": [1.63, 10.63, 9.33], "O12": [5.13, 10.54, 6.44], "O21": [9.12, 9.7, 6.59], "O22": [9.03, 4.42, 2.25], "O26": [2.43, 11.04, 6.93], "O32": [1.23, 6.35, 8.18], "O37": [7.28, 3.09, 3.7], "O48": [2.88, 8.25, 7.42], "O54": [10.18, 6.49, 9.48], "O55": [6.31, 0.96, 4.93], "O57": [2.57, 5.86, 2.12], "O62": [-0.1, 10.91, 7.3], "O67": [11.35, 5.61, 2.02], "O70": [7.17, 10.43, 4.89], "O72": [7.03, 8.1, 6.16], "Si75": [2.43, 7.28, 8.7], "Si81": [6.04, 2.5, 4.56], "Si84": [5.79, 11.21, 5.09], "Si89": [1.23, 11.45, 8.01]}}, {"charge": "0", "unpaired_electrons": 2, "carriers": "on or beside the defect", "lowest_of_the_charges_tried_at_fermi_levels": "above 3.46 eV and below 5.72 eV", "formation_energy_in_r2scan_ev": 5.07, "bonds_of_the_added_Mo": "O at 1.83, O at 1.89, O at 1.90, O at 1.91 Å", "atoms_with_most_spin": [{"atom": "Mo108", "spin": 1.57}, {"atom": "O23", "spin": 0.14, "from_the_added_atom_angstrom": 1.9, "bonds": "Si at 1.58, Mo at 1.89 Å"}], "other_minima": [{"uncorrected_energy_over_this_in_hse06_ev": 0.5, "unpaired_electrons": 0}], "unpaired_electrons_tried_in_either_method": [0, 2], "starts": {"HSE06": 2, "r²SCAN": 13}, "largest_force_ev_per_angstrom": 0.036, "relaxed_positions_of_atoms_that_moved_over_0.15_angstrom": {"O2": [2.44, 9.58, 4.31], "O6": [4.62, 8.47, 3.59], "O12": [5.42, 10.64, 6.66], "O14": [9.54, 6.32, 12.06], "O18": [0.4, 9.41, 2.62], "O22": [9.12, 4.36, 2.19], "O23": [4.27, 9.86, 8.97], "O26": [2.49, 11.16, 6.96], "O27": [5.14, 6.63, 1.83], "O32": [1.23, 6.36, 8.23], "O36": [2.53, 0.65, 12.1], "O37": [7.3, 3.14, 3.66], "O41": [9.21, 6.94, 2.42], "O44": [3.45, 10.22, 1.96], "O48": [2.86, 8.18, 7.33], "O54": [10.16, 6.48, 9.47], "O55": [6.42, 0.99, 4.88], "O57": [2.63, 5.86, 2.17], "O62": [-0.03, 10.9, 7.37], "O63": [9.23, 9.57, 2.05], "O67": [11.41, 5.62, 1.99], "O70": [7.23, 10.44, 4.85], "Si73": [8.55, 8.33, 2.78], "Si81": [6.08, 2.52, 4.53], "Si84": [5.87, 11.22, 5.23], "Si99": [9.83, 5.69, 1.66], "Mo108": [3.75, 9.86, 7.15]}}, {"charge": "−1", "unpaired_electrons": 3, "carriers": "on or beside the defect", "lowest_of_the_charges_tried_at_fermi_levels": "above 5.72 eV", "formation_energy_in_r2scan_ev": 9.97, "correction_included_in_hse06_ev": 0.28, "bonds_of_the_added_Mo": "O at 1.91, O at 1.92, O at 2.04, O at 2.05 Å", "atoms_with_most_spin": [{"atom": "Mo108", "spin": 2.44}, {"atom": "O12", "spin": 0.12, "from_the_added_atom_angstrom": 2.0, "bonds": "Si at 1.56, Mo at 2.05 Å"}, {"atom": "O48", "spin": 0.12, "from_the_added_atom_angstrom": 2.0, "bonds": "Si at 1.58, Mo at 2.04 Å"}, {"atom": "O23", "spin": 0.11, "from_the_added_atom_angstrom": 1.9, "bonds": "Si at 1.57, Mo at 1.91 Å"}], "other_minima": [{"uncorrected_energy_over_this_in_hse06_ev": 0.33, "unpaired_electrons": 1}], "unpaired_electrons_tried_in_either_method": [1, 3], "starts": {"HSE06": 2, "r²SCAN": 14}, "largest_force_ev_per_angstrom": 0.025, "relaxed_positions_of_atoms_that_moved_over_0.15_angstrom": {"O2": [2.45, 9.57, 4.26], "O6": [4.62, 8.54, 3.41], "O7": [4.66, 11.04, 4.2], "O11": [3.78, 6.32, 11.75], "O12": [5.42, 11.13, 6.75], "O14": [9.54, 6.35, 12.05], "O18": [0.4, 9.42, 2.62], "O22": [9.2, 4.37, 2.14], "O23": [4.39, 9.72, 8.97], "O26": [2.57, 11.14, 6.89], "O27": [5.18, 6.55, 1.84], "O31": [5.96, 5.82, 10.34], "O32": [1.13, 6.36, 8.37], "O34": [4.56, 4.12, 1.44], "O36": [2.53, 0.74, 12.01], "O37": [7.31, 3.32, 3.61], "O41": [9.3, 6.97, 2.44], "O43": [11.04, 4.68, 10.92], "O44": [3.42, 10.4, 1.96], "O45": [5.23, 8.31, 10.88], "O48": [2.57, 8.28, 7.39], "O49": [7.01, 8.28, 2.35], "O50": [8.34, 4.71, 10.3], "O52": [1.81, 8.16, 10.02], "O54": [10.0, 6.51, 9.42], "O55": [6.58, 1.05, 4.56], "O57": [2.67, 5.83, 2.21], "O58": [6.25, 3.25, 11.02], "O61": [9.44, 1.87, 2.86], "O63": [9.22, 9.59, 2.1], "O67": [11.47, 5.64, 1.93], "O68": [4.73, 2.68, 3.62], "O70": [7.13, 10.4, 4.9], "O71": [1.56, 3.09, 11.39], "Si73": [8.55, 8.32, 2.79], "Si75": [2.36, 7.4, 8.68], "Si76": [9.69, 5.54, 10.66], "Si81": [6.13, 2.58, 4.45], "Si83": [3.8, 9.92, 3.43], "Si84": [5.86, 11.35, 5.27], "Si85": [8.41, 3.02, 2.45], "Si88": [2.97, 10.67, 0.44], "Si99": [9.88, 5.73, 1.62], "Mo108": [3.92, 9.79, 7.12]}}], "notes_on_the_results": {"warnings": ["HSE06 often shares a hole between two O in silica, as at five of our six sites of Al there, where spin resonance finds it on one."]}}